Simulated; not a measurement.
{"formula": "Rb3CrBr6", "space_group": "R-3c", "property": "effective masses", "method": {"name": "r²SCAN+U+rVV10 without spin–orbit coupling or phonons, as the bare bands' conductivity masses, averaged over each edge's carriers at 300 K", "program": "The DFT code and BoltzTraP2 26.3.1"}, "notes": ["A carrier's mass is the harmonic mean over directions.", "The distance to the next band is the least at one k-point, among the states within 0.1 eV of the edge.", "A density-of-states mass is that of one band with both spins which would hold as many carriers.", "The moments are held in their order, which a real crystal may have lost at 300 K. Another order, even of nearly the same energy, can halve or double a heavy mass.", "These masses can depend strongly on the U, and with the same U two codes differed by a quarter in one of our tests. Real carriers in such a crystal may hop as small polarons, which are left out.", "Coordinates of k are in the reciprocal axes of the conventional cell.", "The remaining notes are on the crystal's structure and ground state.", "In our tests on five chlorides and bromides, the gap in r²SCAN with a U was up to 1.5 eV too narrow.", "r²SCAN+U+rVV10 can choose the wrong magnetic order, or give one to a crystal that really has none."], "caution": "Some of these results are doubtful; see the notes after them.", "values": {"electron_mass_mₑ": 7.0, "electron_masses_by_direction_mₑ": {"in the ab plane": 6.6, "along c": 7.9}, "electron_density_of_states_mass_mₑ": 5.9, "effective_density_of_conduction_states_at_300_K_per_cm3": 3.6e+20, "conduction_bottom_at": "Γ", "distance_to_the_next_conduction_band_of_its_spin_eV": 0.0, "distance_to_the_conduction_bottom_of_the_other_spin_eV": 1.57, "hole_mass_mₑ": 4.0, "hole_masses_by_direction_mₑ": {"in the ab plane": 5.2, "along c": 2.8}, "hole_density_of_states_mass_mₑ": 6.5, "effective_density_of_valence_states_at_300_K_per_cm3": 4.1e+20, "valence_top_at": "zone-boundary point k = (0.5, 0.5, 0)", "distance_to_the_next_valence_band_of_its_spin_eV": 0.0, "distance_to_the_valence_top_of_the_other_spin_eV": 0.0}, "structure": {"cell": {"a": 12.679, "c": 15.073}, "sites": [["Rb", "18e", 0.3671, 0, 0.25], ["Cr", "6b", 0, 0, 0], ["Br", "36f", 0.0214, 0.1716, 0.4008]], "relaxed_in": "r²SCAN+U+rVV10 (U = 1 eV on Cr)", "starting_structure": "a calculated one from the Alexandria database"}, "ground_state": {"method": "r²SCAN+U+rVV10", "program": "dft", "energy_above_hull_meV_per_atom": 18, "magnetic_order": "ferromagnetic", "kind_of_order_is_decided_in_this_method": false}, "notes_on_the_results": {"notes": ["Two bands of one spin meet at the conduction bottom, to within 5 meV.", "The remaining notes are on the crystal's structure and ground state.", "The magnetic order is undecided, since the lowest states are too close to rank with confidence. The spins lie 7.5 Å or more apart and hardly couple, so they would be paramagnetic at all but the lowest temperatures."], "on_the_method": {"known_error": "We have no test on magnets or on bands as narrow as its electrons' and holes', whose masses depend strongly on the functional and the U, and whose real carriers often hop as small polarons."}}, "run_times": {"this_property": ["r²SCAN+U+rVV10 single point with band energies, 6 runs (20 atoms, 128 k-points, spin-polarised): from 29 s (bands at 16 k-points) to 2.7 min (bands at 320 k-points) on 16 vCPUs, summing to 8.9 min.", "BoltzTraP2, band interpolation and Boltzmann transport (20 atoms, 25 bands, 290 irreducible k-points): 11 s on 4 vCPUs (AMD EPYC).", "Together these used 2.4 vCPU-hours."]}}